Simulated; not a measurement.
{"series": "The ions of Ti(NMe2)(OH)ₙ, in the gas", "what_changes": "the number of OH ligands, n", "about": "These values are gathered from the members' own records, and the series may have further members that aren't given here. A pair of members is compared in the methods that have both. The methods disagree on it if two put it in opposite orders, each by more than any stated margin, and it's otherwise too close to tell if one is within that margin. Signs are counted likewise. A percentage is null where the mean size is within the margin. Agreement between methods doesn't show that they're right.", "quantities": [{"quantity": "the vertical ionisation energy, in eV", "methods_and_checks": ["Single points in PySCF, in a triple-zeta basis with diffuse functions (quadruple zeta for CCSD(T)), on ωB97X-D3(BJ) structures, with a shared spin–orbit shift and, unless the value is vertical, zero-point energy. A member may never have been made. The check that follows covers only the members that are marked as within it. On 24 measured vertical ionisation energies of transition metals' compounds (d⁰ and d¹⁰ halides and oxides, metallocenes and two carbonyls), ωB97M-V is off by a mean of 0.22 eV (2.3%), which passes the limit of 5% that was set beforehand, as do its trends."], "members": [{"member": "Ti(NMe2)", "note": "In r²SCAN-D4, Ti(NMe2)⁺ at the neutral's structure slid away from the electronic state that it started in. The doublet of Ti(NMe2) lies too close to its quartet to be sure of its spin.", "ωB97M-V": 5.96, "PBE0-D3(BJ)": 6.09, "r²SCAN-D4": 6.06, "B2GP-PLYP-D3(BJ)": 6.0, "CCSD(T)": 6.1}, {"member": "Ti(NMe2)(OH)", "ωB97M-V": 6.27, "PBE0-D3(BJ)": 6.3, "r²SCAN-D4": 6.31, "B2GP-PLYP-D3(BJ)": 6.24, "CCSD(T)": 6.3}, {"member": "Ti(NMe2)(OH)2", "ωB97M-V": 6.86, "PBE0-D3(BJ)": 6.72, "r²SCAN-D4": 6.47, "B2GP-PLYP-D3(BJ)": 6.47, "CCSD(T)": 6.58}, {"member": "Ti(NMe2)(OH)3", "ωB97M-V": 8.38, "PBE0-D3(BJ)": 8.24, "r²SCAN-D4": 8.11, "B2GP-PLYP-D3(BJ)": 8.4, "CCSD(T)": 8.51}], "agreement": {"margin": 0.05, "all methods": {"on_each_member's_sign": {"agree": 4, "disagree": 0}, "on_each_pair's_order": {"agree": 6, "disagree": 0}}, "PBE0-D3(BJ) against ωB97M-V": {"on_each_member's_sign": {"agree": 4, "disagree": 0}, "on_each_pair's_order": {"agree": 6, "disagree": 0}, "mean_difference": -0.03, "mean_absolute_difference_as_percent_of_the_mean_size": 1.6, "mean_absolute_difference_in_changes_between_members_as_percent_of_their_mean_size": 12.5}, "r²SCAN-D4 against ωB97M-V": {"on_each_member's_sign": {"agree": 4, "disagree": 0}, "on_each_pair's_order": {"agree": 6, "disagree": 0}, "mean_difference": -0.13, "mean_absolute_difference_as_percent_of_the_mean_size": 2.9, "mean_absolute_difference_in_changes_between_members_as_percent_of_their_mean_size": 22.7}, "B2GP-PLYP-D3(BJ) against ωB97M-V": {"on_each_member's_sign": {"agree": 4, "disagree": 0}, "on_each_pair's_order": {"agree": 6, "disagree": 0}, "mean_difference": -0.09, "mean_absolute_difference_as_percent_of_the_mean_size": 1.7, "mean_absolute_difference_in_changes_between_members_as_percent_of_their_mean_size": 17.1}, "CCSD(T) against ωB97M-V": {"on_each_member's_sign": {"agree": 4, "disagree": 0}, "on_each_pair's_order": {"agree": 6, "disagree": 0}, "mean_difference": 0.005, "mean_absolute_difference_as_percent_of_the_mean_size": 2.1, "mean_absolute_difference_in_changes_between_members_as_percent_of_their_mean_size": 17.3}}}, {"quantity": "the adiabatic ionisation energy, in eV", "methods_and_checks": ["Single points in PySCF, in a triple-zeta basis with diffuse functions (quadruple zeta for CCSD(T)), on ωB97X-D3(BJ) structures, with a shared spin–orbit shift and, unless the value is vertical, zero-point energy. A member may never have been made. Each ion has the lowest form that any start reached. Other isomers weren't searched for, and may lie lower. The check that follows covers only the members that are marked as within it. On 23 measured adiabatic ionisation energies of transition metals' compounds (small oxides, carbonyls, Cp compounds and three monofluorides), ωB97M-V is off by a mean of 0.22 eV (2.9%), which passes the limit of 5% that was set beforehand, as do its trends."], "members": [{"member": "Ti(NMe2)", "note": "The doublet of Ti(NMe2) lies too close to its quartet to be sure of its spin. In B2GP-PLYP-D3(BJ), Ti(NMe2)⁺ slid away from the electronic state that it started in.", "ωB97M-V": 5.81, "PBE0-D3(BJ)": 5.89, "r²SCAN-D4": 5.86, "B2GP-PLYP-D3(BJ)": 5.89, "CCSD(T)": 5.91}, {"member": "Ti(NMe2)(OH)", "ωB97M-V": 6.12, "PBE0-D3(BJ)": 6.14, "r²SCAN-D4": 6.14, "B2GP-PLYP-D3(BJ)": 6.09, "CCSD(T)": 6.14}, {"member": "Ti(NMe2)(OH)2", "ωB97M-V": 6.65, "PBE0-D3(BJ)": 6.53, "r²SCAN-D4": 6.35, "B2GP-PLYP-D3(BJ)": 6.35, "CCSD(T)": 6.47}, {"member": "Ti(NMe2)(OH)3", "ωB97M-V": 7.49, "PBE0-D3(BJ)": 7.39, "r²SCAN-D4": 7.32, "B2GP-PLYP-D3(BJ)": 7.51, "CCSD(T)": 7.61}], "agreement": {"margin": 0.05, "all methods": {"on_each_member's_sign": {"agree": 4, "disagree": 0}, "on_each_pair's_order": {"agree": 6, "disagree": 0}}, "PBE0-D3(BJ) against ωB97M-V": {"on_each_member's_sign": {"agree": 4, "disagree": 0}, "on_each_pair's_order": {"agree": 6, "disagree": 0}, "mean_difference": -0.03, "mean_absolute_difference_as_percent_of_the_mean_size": 1.2, "mean_absolute_difference_in_changes_between_members_as_percent_of_their_mean_size": 12.9}, "r²SCAN-D4 against ωB97M-V": {"on_each_member's_sign": {"agree": 4, "disagree": 0}, "on_each_pair's_order": {"agree": 6, "disagree": 0}, "mean_difference": -0.1, "mean_absolute_difference_as_percent_of_the_mean_size": 2.1, "mean_absolute_difference_in_changes_between_members_as_percent_of_their_mean_size": 22.3}, "B2GP-PLYP-D3(BJ) against ωB97M-V": {"on_each_member's_sign": {"agree": 4, "disagree": 0}, "on_each_pair's_order": {"agree": 6, "disagree": 0}, "mean_difference": -0.0575, "mean_absolute_difference_as_percent_of_the_mean_size": 1.6, "mean_absolute_difference_in_changes_between_members_as_percent_of_their_mean_size": 21.4}, "CCSD(T) against ωB97M-V": {"on_each_member's_sign": {"agree": 4, "disagree": 0}, "on_each_pair's_order": {"agree": 6, "disagree": 0}, "mean_difference": 0.015, "mean_absolute_difference_as_percent_of_the_mean_size": 1.6, "mean_absolute_difference_in_changes_between_members_as_percent_of_their_mean_size": 17.6}}}, {"quantity": "the adiabatic electron affinity, in eV", "methods_and_checks": ["Single points in PySCF, in a triple-zeta basis with diffuse functions (quadruple zeta for CCSD(T)), on ωB97X-D3(BJ) structures, with a shared spin–orbit shift and, unless the value is vertical, zero-point energy. A member may never have been made. Each ion has the lowest form that any start reached. Other isomers weren't searched for, and may lie lower. The check that follows covers only the members that are marked as within it. On 36 measured adiabatic electron affinities of transition metals' compounds (mostly oxides and carbonyls, with only two halides), ωB97M-V is off by a mean of 0.20 eV (9.8%), which passes the limit of 12% that was set beforehand, as do its trends."], "members": [{"member": "Ti(NMe2)", "note": "The doublet of Ti(NMe2) lies too close to its quartet to be sure of its spin.", "ωB97M-V": 0.77, "PBE0-D3(BJ)": 0.57, "r²SCAN-D4": 0.48, "B2GP-PLYP-D3(BJ)": 0.68, "CCSD(T)": 0.87}, {"member": "Ti(NMe2)(OH)", "note": "In the reference determinant of CCSD(T), Ti(NMe2)(OH)⁻ is a mixture of spins (⟨S²⟩ is 1.08, against 0.75 for a pure doublet), which makes CCSD(T) and B2GP-PLYP-D3(BJ) less sure.", "ωB97M-V": 0.43, "PBE0-D3(BJ)": 0.28, "r²SCAN-D4": 0.23, "B2GP-PLYP-D3(BJ)": 0.24, "CCSD(T)": 0.48}, {"member": "Ti(NMe2)(OH)2", "note": "The methods disagree on the spin of Ti(NMe2)(OH)2⁻: the triplet is lower in PBE0-D3(BJ), by up to 0.04 eV. The relaxed Ti(NMe2)(OH)2⁻ is taken as the singlet in every method.", "ωB97M-V": 0.05, "PBE0-D3(BJ)": -0.05, "r²SCAN-D4": 0.03, "B2GP-PLYP-D3(BJ)": 0.06, "CCSD(T)": 0.2}, {"member": "Ti(NMe2)(OH)3", "ωB97M-V": 0.52, "PBE0-D3(BJ)": 0.34, "r²SCAN-D4": 0.07, "B2GP-PLYP-D3(BJ)": 0.27, "CCSD(T)": 0.32}], "agreement": {"margin": 0.05, "all methods": {"on_each_member's_sign": {"agree": 3, "disagree": 0, "too_close_to_tell": 1}, "on_each_pair's_order": {"agree": 4, "disagree": 1, "too_close_to_tell": 1}}, "PBE0-D3(BJ) against ωB97M-V": {"on_each_member's_sign": {"agree": 3, "disagree": 0, "too_close_to_tell": 1}, "on_each_pair's_order": {"agree": 6, "disagree": 0}, "mean_difference": -0.158, "mean_absolute_difference_as_percent_of_the_mean_size": 35.6, "mean_absolute_difference_in_changes_between_members_as_percent_of_their_mean_size": 14.7}, "r²SCAN-D4 against ωB97M-V": {"on_each_member's_sign": {"agree": 3, "disagree": 0, "too_close_to_tell": 1}, "on_each_pair's_order": {"agree": 4, "disagree": 1, "too_close_to_tell": 1}, "mean_difference": -0.24, "mean_absolute_difference_as_percent_of_the_mean_size": 54.2, "mean_absolute_difference_in_changes_between_members_as_percent_of_their_mean_size": 61.3}, "B2GP-PLYP-D3(BJ) against ωB97M-V": {"on_each_member's_sign": {"agree": 3, "disagree": 0, "too_close_to_tell": 1}, "on_each_pair's_order": {"agree": 5, "disagree": 0, "too_close_to_tell": 1}, "mean_difference": -0.13, "mean_absolute_difference_as_percent_of_the_mean_size": 30.5, "mean_absolute_difference_in_changes_between_members_as_percent_of_their_mean_size": 39.1}, "CCSD(T) against ωB97M-V": {"on_each_member's_sign": {"agree": 3, "disagree": 0, "too_close_to_tell": 1}, "on_each_pair's_order": {"agree": 5, "disagree": 1}, "mean_difference": 0.025, "mean_absolute_difference_as_percent_of_the_mean_size": 28.2, "mean_absolute_difference_in_changes_between_members_as_percent_of_their_mean_size": 48.9}}}, {"quantity": "the peak of the total cross section for ionisation by electrons, in Å²", "methods_and_checks": ["The binary-encounter-Bethe (BEB) model, on PySCF's Hartree–Fock orbitals with its threshold moved to DFT's ionisation energy, or on G₀W₀'s levels from ωB97X-D3(BJ). Both have core potentials beyond Ne. On 1 measured peak cross section of a transition metal's compound, BEB on Hartree–Fock's levels is off by 0.30 Å² (2.0%), but that is too few to judge."], "members": [{"member": "Ti(NMe2)", "note": "The doublet of Ti(NMe2) lies too close to its quartet to be sure of its spin.", "BEB on Hartree–Fock's levels": 12.7, "BEB on G₀W₀'s levels": 14.5}, {"member": "Ti(NMe2)(OH)", "BEB on Hartree–Fock's levels": 13.5, "BEB on G₀W₀'s levels": 15.6}, {"member": "Ti(NMe2)(OH)2", "BEB on Hartree–Fock's levels": 14.9, "BEB on G₀W₀'s levels": 17.2}, {"member": "Ti(NMe2)(OH)3", "BEB on Hartree–Fock's levels": 16.0, "BEB on G₀W₀'s levels": 18.7}], "agreement": {"BEB on G₀W₀'s levels against BEB on Hartree–Fock's levels": {"on_each_member's_sign": {"agree": 4, "disagree": 0}, "on_each_pair's_order": {"agree": 6, "disagree": 0}, "mean_difference": 2.22, "mean_absolute_difference_as_percent_of_the_mean_size": 15.6, "mean_absolute_difference_in_changes_between_members_as_percent_of_their_mean_size": 25.7}}}, {"quantity": "the mean static electronic polarisability, in Å³", "methods_and_checks": ["ωB97M-V without its VV10 term, in PySCF, with all electrons in x2c-TZVPPall and diffuse functions. The polarisability is the electronic part alone, from the dipole in small static fields. The check that follows covers only the members that are marked as within it. On 16 measured polarisabilities (of hydrides, halides, three metallocenes and OsO4), ωB97M-V is off by a mean of 0.31 Å³ (3.6%), which passes the limit of 6% that was set beforehand, as do its trends."], "members": [{"member": "Ti(NMe2)", "note": "The doublet of Ti(NMe2) lies too close to its quartet to be sure of its spin.", "ωB97M-V": 19.9}, {"member": "Ti(NMe2)(OH)", "ωB97M-V": 14.1}, {"member": "Ti(NMe2)(OH)2", "ωB97M-V": 12.3}, {"member": "Ti(NMe2)(OH)3", "ωB97M-V": 12.9}]}]}